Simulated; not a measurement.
{"formula": "IrNb3S8", "space_group": "C2/c", "property": "electric field gradients and quadrupole couplings", "method": {"name": "r²SCAN+rVV10", "program": "dft", "known_error": "These runs use's own PAW data, which differ from the ground state's."}, "notes": ["The gradients are for atoms at rest. Vzz is the tensor's principal value of largest size. A coupling is the size of eQVzz/h, for the isotope's tabulated quadrupole moment Q (Stone, IAEA, INDC(NDS)-0833, 2021). A site's number counts its element's sites in the structure's order.", "Spin–orbit coupling is left out, which can move the gradients at and beside Ir. In our tests it moved some heavy elements' by next to nothing, and Bi's in Bi₂Se₃ by over half."], "values": {"sites": {"Ir": {"Vzz_1e21_V_per_m2": -4.97, "asymmetry": 0.2, "Vzz_axis": "at 44° to its shortest bond (to S)", "isotope": "191Ir", "quadrupole_coupling_size_MHz": 98.2, "highest_NQR_line_MHz": 49.4}, "Nb1": {"Vzz_1e21_V_per_m2": -7.05, "asymmetry": 0.28, "isotope": "93Nb", "quadrupole_coupling_size_MHz": 54.6, "highest_NQR_line_MHz": 9.04}, "Nb2": {"Vzz_1e21_V_per_m2": -6.83, "asymmetry": 0.24, "isotope": "93Nb", "quadrupole_coupling_size_MHz": 52.8, "highest_NQR_line_MHz": 8.76}, "S1": {"Vzz_1e21_V_per_m2": 11.6, "asymmetry": 0.22, "isotope": "33S", "quadrupole_coupling_size_MHz": 19.4, "highest_NQR_line_MHz": 9.77}, "S2": {"Vzz_1e21_V_per_m2": -1.29, "asymmetry": 0.6, "isotope": "33S", "quadrupole_coupling_size_MHz": 2.16, "highest_NQR_line_MHz": 1.14}, "S3": {"Vzz_1e21_V_per_m2": 10.2, "asymmetry": 0.34, "isotope": "33S", "quadrupole_coupling_size_MHz": 17.1, "highest_NQR_line_MHz": 8.71}, "S4": {"Vzz_1e21_V_per_m2": 11.0, "asymmetry": 0.13, "isotope": "33S", "quadrupole_coupling_size_MHz": 18.5, "highest_NQR_line_MHz": 9.29}}}, "structure": {"cell": {"a": 11.609, "b": 6.746, "c": 13.129, "beta": 115.82}, "sites": [["Ir", "4e", 0, 0.0838, 0.25], ["Nb", "4e", 0, 0.6401, 0.25], ["Nb", "8f", 0.2362, 0.1072, 0.7509], ["S", "8f", 0.0985, 0.1348, 0.124], ["S", "8f", 0.1047, 0.3623, 0.6217], ["S", "8f", 0.1334, 0.3518, 0.36], ["S", "8f", 0.1519, 0.1349, 0.8896]], "relaxed_in": "r²SCAN+rVV10", "starting_structure": "a calculated one from the Materials Project"}, "ground_state": {"method": "r²SCAN+rVV10", "program": "dft", "energy_above_hull_meV_per_atom": 54, "magnetic_order": "none"}, "notes_on_the_results": {"notes": ["By Löwdin's projections in the DFT code, Ir's d orbitals hold 7.71 electrons, and dxy + dx²−y² − (dxz + dyz)/2 − dz² is +0.01, with z along the axis of Vzz. These counts move charge from anions to cations, so they compare only between sites with like neighbours, and to about 0.03 electron. A positive imbalance makes Vzz more positive, but uneven p orbitals, which aren't counted, often outweigh it.", "The gradient at Ir is less sure than the known error says.", "At Nb1, Nb2, S1, S2, S3 and S4, a coarser mesh of k-points may change the gradient by up to a quarter, or by 0.04 × 10²¹ V/m² where it is small."]}, "run_times": {"this_property": ["r²SCAN+rVV10 single point with electric field gradients (24 atoms, 459 k-points): 65 s on 16 vCPUs (Intel Xeon).", "r²SCAN+rVV10 single point with electric field gradients on a coarser k-mesh as a check (24 atoms, 240 k-points): 3.2 min on 4 vCPUs (Intel Xeon).", "r²SCAN+rVV10 single point (24 atoms, 240 k-points): 61 s on 16 vCPUs (AMD EPYC).", "Together these used 47 vCPU-minutes."]}}